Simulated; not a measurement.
{"formula": "SrMgCu", "space_group": "P-62m", "property": "plasma frequency and Fermi velocity", "method": {"name": "r²SCAN", "program": "The DFT code and BoltzTraP2 26.3.1", "known_error": "In our tests on 28 metals, its plasma frequencies missed the measured ones by 13% in the median and were mostly too high, most of all in the magnets Fe and FeSn, at 1.7 and 2.6 times the measured."}, "notes": ["BoltzTraP2 interpolated the bands from 8944 irreducible k-points. The sums over the Fermi surface are at 300 K, without spin–orbit coupling. The plasma frequency is Drude's, unscreened. All electrons are taken to have one mean free path λ, which isn't calculated. Correlations that make electrons heavier are left out."], "values": {"plasma_frequency_eV": 3.88, "rms_fermi_velocity_1e5_m_per_s": 4.64, "resistivity_times_mean_free_path_1e-16_ohm_m2": 17.0, "lowest_plasma_frequency_eV": 3.54, "highest_plasma_frequency_eV": 4.47, "resistivity_times_mean_free_path_along_best_axis_1e-16_ohm_m2": 14.1, "resistivity_times_mean_free_path_along_worst_axis_1e-16_ohm_m2": 18.9}, "structure": {"cell": {"a": 7.843, "c": 4.35}, "sites": [["Sr", "3f", 0.4141, 0, 0], ["Mg", "3g", 0.7693, 0, 0.5], ["Cu", "1a", 0, 0, 0], ["Cu", "2d", "1/3", "2/3", 0.5]], "relaxed_in": "r²SCAN", "starting_structure": "a calculated one from the Alexandria database"}, "ground_state": {"method": "r²SCAN", "program": "dft", "energy_above_hull_meV_per_atom": 71, "magnetic_order": "none"}, "notes_on_the_results": {"notes": ["The plasma frequency is 3.54 eV in the ab plane and 4.47 along c, with a root mean square of 3.88. On their own k-mesh, these sums have 0.69 states per eV and atom at the Fermi level.", "The resistivity times λ is 18.9 × 10⁻¹⁶ Ω m² in the ab plane and 14.1 along c, with a harmonic mean of 17.0.", "The remaining notes are on the crystal's structure and ground state.", "Another structure of this formula, one from Alexandria in space group Pnma, lies 12 meV per atom below the crystal."]}, "run_times": {"this_property": ["r²SCAN single point with band energies (9 atoms, 225 k-points, bands at 42 k-points): 22 s on 4 vCPUs (AMD EPYC).", "r²SCAN single point with band energies, 20 runs (9 atoms, 225 k-points): from 11 s (bands at 96 k-points) to 58 s (bands at 1,278 k-points) on 16 vCPUs, summing to 12 min.", "BoltzTraP2, band interpolation and Boltzmann transport, 5 runs (9 atoms): from 7 s (6 bands, 42 irreducible k-points) to 18 s (7 bands, 1,232 irreducible k-points) on 4 vCPUs (Intel Xeon), summing to 54 s.", "BoltzTraP2, band interpolation and Boltzmann transport, 2 runs (9 atoms, 7 bands): 70 s (3,240 irreducible k-points) and 9.3 min (8,944 irreducible k-points) on 32 vCPUs (AMD EPYC).", "Together these used 8.7 vCPU-hours."]}}